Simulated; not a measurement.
{"formula": "Li2PbCdF8", "space_group": "Cmmm", "property": "relaxed structure and formation energy", "method": {"name": "r²SCAN", "program": "dft", "known_error": "On oxides and halides in our tests, it missed measured formation enthalpies by 0.07 eV per atom and volumes by 1% on average. Its competing phases and elements may have used any of our builds. Put on one zero, their energies agreed within 0.13 meV per atom in nine of ten, but about one magnetic run in fifty ended in another state."}, "notes": ["A learned potential took the relaxation's first steps, and DFT finished it. No distortion of lower symmetry was looked for, except any that an order of spins or orbitals brings, so the crystal may be unstable against one.", "The values with spin–orbit coupling rest on a further run, with no atom moved. All the others leave it out. In our tests on four compounds of Pb, formation energies lay 0.12 eV per atom below measured enthalpies on average without the coupling, and 0.03 below with it.", "The hull is built from a list of measured and predicted phases of these elements, in the same method. Most of those were relaxed by a learned potential and then loosely by DFT, which in a few left the potential's cell as it was.", "Without spin–orbit coupling, which lowers free atoms of Tl, Pb, Bi and Po, the cohesive energy is too high.", "A label such as F1 counts that element's sites, in the structure's order.", "The formation energy is relative to bcc Li, fcc Pb, hcp Cd and F₂ molecules.", "Our list of phases has no other structure of this formula, so none was compared.", "The gap of a halide in r²SCAN is typically 25 to 35% too narrow, by our tests."], "values": {"formation_energy_eV_per_atom": -2.528, "energy_above_hull_meV_per_atom": 73, "cohesive_energy_eV_per_atom": 3.7, "band_gap_eV": 2.65, "gap_is_direct": false, "least_direct_gap_eV": 3.25, "density_g_per_cm3": 5.22, "volume_Å3_per_atom": 12.86, "magnetic_order": "none", "formation_energy_with_spin_orbit_eV_per_atom": -2.503, "band_gap_with_spin_orbit_eV": 2.67, "least_direct_gap_with_spin_orbit_eV": 3.26, "dimensions_of_bonding": 3, "is_polar": false, "nearest_neighbours_Å": {"Li–F": 1.92, "Pb–F": 2.03, "Cd–F": 2.12}, "neighbours": {"Li": "6 F (2 at 1.92, 2 at 1.95 and 2 at 2.47 Å) [LiF₆ octahedron, uneven bonds, angles 67 to 104°]", "Pb": "6 F (2 at 2.03 and 4 at 2.11 Å) [PbF₆ octahedron, angles 80 to 100°]", "Cd": "6 F (2 at 2.12 and 4 at 2.32 Å) [CdF₆ octahedron, angles 72 to 108°]", "F1": "1 Pb at 2.03 Å and 2 Li at 2.47 Å", "F2": "2 Li at 1.92 Å (96° apart) and 1 Cd at 2.12 Å", "F3": "1 Li at 1.95 Å, 1 Pb at 2.11 Å and 1 Cd at 2.32 Å"}, "shortest_distances_of_other_pairs_Å": {"Li–Li": 2.86, "Pb–Cd": 3.49, "Li–Cd": 3.55, "Li–Pb": 3.85}, "lowest_mixture_of_other_formulas": [{"formula": "Li2PbF6", "space_group": "P-31m", "share_of_atoms": 0.75, "formation_energy_eV_per_atom": -2.636, "structure_is_by_analogy": true}, {"formula": "CdF2", "space_group": "Fm-3m", "share_of_atoms": 0.25, "formation_energy_eV_per_atom": -2.495, "structure_is_from": "the Materials Project"}], "energy_above_that_mixture_meV_per_atom": 73}, "structure": {"cell": {"a": 6.506, "b": 6.797, "c": 6.981}, "sites": [["Li", "4k", 0, 0, 0.2952], ["Pb", "2b", 0.5, 0, 0], ["Cd", "2c", 0.5, 0, 0.5], ["F", "4i", 0, 0.2014, 0], ["F", "4j", 0, 0.1887, 0.5], ["F", "8o", 0.291, 0, 0.2312]], "relaxed_in": "r²SCAN", "before_relaxation": {"source": "a calculated one from the Alexandria database", "space_group": "Cmmm", "cell": {"a": 6.717, "b": 6.908, "c": 7.072}, "sites": [["Li", "4k", 0, 0, 0.2923], ["Pb", "2b", 0.5, 0, 0], ["Cd", "2c", 0.5, 0, 0.5], ["F", "4i", 0, 0.2016, 0], ["F", "4j", 0, 0.1897, 0.5], ["F", "8o", 0.2926, 0, 0.2304]]}}, "notes_on_the_results": {"notes": ["Through its 6 F, Li shares edges with 2 Li, and corners with 4 Pb and 4 Cd. Through its 6 F, Pb shares edges with 2 Cd, and corners with 8 Li. Through its 6 F, Cd shares edges with 2 Pb, and corners with 8 Li.", "No moments survive from a start with parallel spins.", "The band gap is indirect, from a point near k = (0, 0.5, 0.5) to Γ. The least direct gap lies at a point near k = (0, 0.25, 0). Here k is in the reciprocal axes of the conventional cell."]}, "run_times": {"relaxation_and_ground_state": ["The learned potential PET-MAD, first guess at the structure, which DFT may not use (12 atoms): 16 s on 4 vCPUs (AMD EPYC).", "r²SCAN single point, 3 runs (12 atoms): from 7 s (36 k-points) to 20 s (256 k-points) on 4 vCPUs (Intel Xeon), summing to 43 s.", "r²SCAN relaxation (12 atoms, 72 k-points, 4 steps): 26 s on 4 vCPUs (Intel Xeon).", "r²SCAN single point with band energies, 3 runs (12 atoms, 72 k-points): from 9 s (bands at 20 k-points) to 22 s (bands at 92 k-points) on 4 vCPUs (Intel Xeon), summing to 40 s.", "r²SCAN+SOC single point with band energies (12 atoms, 36 k-points, bands at 13 k-points): 6 s on 16 vCPUs (AMD EPYC).", "Together these used 9.9 vCPU-minutes."]}}